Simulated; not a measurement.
{"formula": "Na2In2GeSe6", "space_group": "Cc", "property": "an insulator's quasiparticle gap, with spin–orbit coupling", "method": {"name": "G₀W₀ with spin–orbit coupling, starting from the crystal as relaxed in r²SCAN+rVV10", "program": "dft", "run_in": "G₀W₀ with spin–orbit coupling", "as_run": ["G₀W₀ from r²SCAN, by the DFT code, on the structure that r²SCAN+rVV10 relaxed in the DFT code, with the screening's full dependence on frequency and without phonons. Each band edge is then moved as spin–orbit coupling moves it in r²SCAN."], "by_quantity": ["band gap, least direct gap: G₀W₀ from r²SCAN, plus r²SCAN's shift by spin–orbit coupling"], "in_general": "One step of many-body perturbation theory corrects the band edges, usually r²SCAN's. With elements beyond Ni, each then moves as spin–orbit coupling moves it in r²SCAN. Excitons and phonons are left out. On 23 heavy-atom crystals it missed measured gaps by 0.2 eV on average and 0.9 at worst, mostly too wide. Beyond those, CsF's was 0.8 too narrow. Copper's filled d levels make gaps about 1 eV too narrow, probably partly because our basis is incomplete. The DFT code calculates the quasiparticle levels, and r²SCAN's with and without the coupling. Our own scripts extrapolate the first in plane waves and k-points, interpolate them onto the crystal's denser bands, and add the coupling's effect.", "caveats": ["No parameter was fitted to measurement, but r²SCAN is G₀W₀'s usual start here because it came nearest to measured gaps in tests, which may have included this crystal."]}, "notes": ["G₀W₀ from r²SCAN, by the DFT code, on the structure that r²SCAN+rVV10 relaxed in the DFT code, with the screening's full dependence on frequency and without phonons. Each band edge is then moved as spin–orbit coupling moves it in r²SCAN."], "values": {"band_gap_by_G₀W₀_plus_r²SCAN's_shift_by_spin–orbit_coupling_in_eV": 2.94, "least_direct_gap_by_G₀W₀_plus_r²SCAN's_shift_by_spin–orbit_coupling_in_eV": 2.94, "excess_of_the_least_direct_gap_over_the_band_gap_by_G₀W₀_plus_r²SCAN's_shift_by_spin–orbit_coupling_in_eV": 0}, "structure": {"cell": {"a": 12.725, "b": 8.096, "c": 12.822, "beta": 108.9}, "sites": [["Na", "4a", 0, 0.0763, 0], ["Na", "4a", 0.2184, 0.3052, 0.67], ["In", "4a", 0.0364, 0.4209, 0.3135], ["In", "4a", 0.3513, 0.0644, 0.0087], ["Ge", "4a", 0.2903, 0.226, 0.2551], ["Se", "4a", 0.0185, 0.2758, 0.4854], ["Se", "4a", 0.2103, 0.0038, 0.8112], ["Se", "4a", 0.213, 0.2578, 0.0636], ["Se", "4a", 0.25, 0.4603, 0.3461], ["Se", "4a", 0.4143, 0.2005, 0.6268], ["Se", "4a", 0.4847, 0.235, 0.2999]], "relaxed_in": "r²SCAN+rVV10", "starting_structure": "a measured one from the Crystallography Open Database"}, "notes_on_the_results": {"notes": ["Band gap in G₀W₀, with spin–orbit coupling: 2.94 eV, direct, at Γ. Other k-points, in another valley or along a flat band, lie so near an edge in energy that whether the gap is direct is too close to tell. Without the coupling the band gap is 3.00 eV. The steps and the error that follow are of that gap.", "In r²SCAN without rVV10, G₀W₀'s two edge states lie 1.85 eV apart. With bare exact exchange in place of r²SCAN's exchange and correlation they would lie 8.0 eV apart, so screening takes back 5.0 eV. The quasiparticles' weights Z are 0.76 at the top and 0.79 at the bottom.", "Convergence: 9 k-points, with the screening and the empty bands cut off at 100 eV, give an unconverged 2.92 eV. Extrapolating the mesh, from 4 and 9 points, changes that by +0.04 eV. Extrapolating the basis, by runs with harder PAW files and cutoffs of up to 260 eV on a coarser mesh, and by a remainder that is fitted to higher cutoffs in small cells, changes it by +0.04 eV. The numerical error is about ±0.06 eV, mostly from the basis."], "on_the_method": {"caveats": ["The numerical error is about ±0.06 eV, mostly from the basis."], "uncertainty_of_the_calculation": {"band gap": "0.06 eV"}}}, "run_times": {"this_calculation": ["G₀W₀@r²SCAN quasiparticle energies with their ground state, 3 runs (22 atoms): from 44 s (4 k-points, 1,573 bands, 100 eV screening cutoff) to 1.7 min (9 k-points, 1,573 bands, 100 eV screening cutoff) on 16 vCPUs (AMD EPYC), summing to 3.3 min.", "G₀W₀@r²SCAN quasiparticle energies with their ground state, 2 runs (22 atoms, 1 k-point): 43 s (1,573 bands, 100 eV screening cutoff) and 83 s (1,696 bands, 105 eV screening cutoff) on 4 vCPUs (AMD EPYC).", "G₀W₀@r²SCAN quasiparticle energies with their ground state (22 atoms, 1 k-point, 6,118 bands, 260 eV screening cutoff): 78 s on 60 vCPUs (AMD EPYC).", "r²SCAN+rVV10 single point with band energies (22 atoms, 18 k-points, bands at 3 k-points): 31 s on 16 vCPUs (Intel Xeon).", "r²SCAN+rVV10 single point with band energies (22 atoms, 18 k-points, bands at 2 k-points): 20 s on 4 vCPUs (AMD EPYC).", "r²SCAN single point (22 atoms, 18 k-points): 24 s on 4 vCPUs (AMD EPYC).", "r²SCAN single point (22 atoms, 64 k-points): 25 s on 16 vCPUs (AMD EPYC).", "r²SCAN single point with band energies, 2 runs (22 atoms, 18 k-points): 25 s (bands at 50 k-points) and 25 s (bands at 14 k-points) on 16 vCPUs (AMD EPYC).", "r²SCAN single point with band energies (22 atoms, 18 k-points, bands at 2 k-points): 21 s on 4 vCPUs (AMD EPYC).", "r²SCAN+SOC single point with band energies (22 atoms, 18 k-points, with a search for the band edges over many further k-points): 2.4 min on 16 vCPUs (Intel Xeon).", "Together these used 3.5 vCPU-hours."]}}